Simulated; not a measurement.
{"formula": "ScTi4N5", "space_group": "Immm", "property": "band gap", "method": {"name": "HSE06, without phonons or spin–orbit coupling", "program": "dft", "known_error": "In our tests HSE06 closed several narrow gaps, of up to 0.3 eV, and an optical one of 0.75 eV. A zero can also be false where the real crystal has a lower symmetry."}, "notes": ["The calculation keeps the crystal's symmetry, so it could miss a gap that needs orbitals or charges to order, or atoms to pair."], "structure": {"cell": {"a": 3.025, "b": 4.285, "c": 15.128}, "sites": [["Sc", "2a", 0, 0, 0], ["Ti", "4i", 0, 0, 0.2028], ["Ti", "4i", 0, 0, 0.3975], ["N", "2d", 0.5, 0, 0.5], ["N", "4j", 0.5, 0, 0.1044], ["N", "4j", 0.5, 0, 0.3001]], "relaxed_in": "r²SCAN", "starting_structure": "a calculated one from the Alexandria database"}, "values": {"band_gap_eV": 0.0}, "ground_state": {"method": "r²SCAN", "program": "dft", "energy_above_hull_meV_per_atom": 13, "band_gap_eV": 0.0, "magnetic_order": "none"}, "run_times": {"this_property": ["HSE06 single point with band energies (10 atoms, 200 k-points, bands at 6 k-points): 1.8 min on 16 vCPUs (Intel Xeon).", "HSE06 single point (10 atoms, 200 k-points): 38 s on 16 vCPUs (AMD EPYC).", "Together these used 39 vCPU-minutes."]}}